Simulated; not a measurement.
{"formula": "TiTa2Rh9", "space_group": "P4/mmm", "property": "relaxed structure and formation energy", "method": {"name": "r²SCAN", "program": "dft", "known_error": "On alloys and other crystals with few anions or none in our tests, it missed measured formation enthalpies by 0.05 eV per atom and volumes by 1.5% on average. Its competing phases and elements may have used any of our builds. Put on one zero, their energies agreed within 0.13 meV per atom in nine of ten, but about one magnetic run in fifty ended in another state."}, "notes": ["A learned potential took the relaxation's first steps, and DFT finished it. No distortion of lower symmetry was looked for, except any that an order of spins or orbitals brings, so the crystal may be unstable against one.", "The values with spin–orbit coupling rest on a further run, with no atom moved. All the others leave it out.", "The hull is built from a list of measured and predicted phases of these elements, in the same method. Most of those were relaxed by a learned potential and then loosely by DFT, which in a few left the potential's cell as it was.", "In our tests the cohesive energies of 22 transition metals missed by 0.4 eV per atom on average, and a compound carries its elements' errors in proportion.", "The states at the Fermi level are averaged over about 0.1 eV.", "A label such as Rh1 counts that element's sites, in the structure's order.", "The formation energy is relative to ω-Ti (lower in r²SCAN than its usual form), bcc Ta and fcc Rh.", "Our list of phases has no other structure of this formula, so none was compared."], "structure": {"cell": {"a": 3.852, "c": 11.542}, "sites": [["Ti", "1a", 0, 0, 0], ["Ta", "2g", 0, 0, 0.3307], ["Rh", "1c", 0.5, 0.5, 0], ["Rh", "2e", 0, 0.5, 0.5], ["Rh", "2h", 0.5, 0.5, 0.333], ["Rh", "4i", 0, 0.5, 0.1654]], "relaxed_in": "r²SCAN", "before_relaxation": {"source": "a calculated one from the Alexandria database", "space_group": "P4/mmm", "cell": {"a": 3.885, "c": 11.645}, "sites": [["Ti", "1a", 0, 0, 0], ["Ta", "2g", 0, 0, 0.3307], ["Rh", "1c", 0.5, 0.5, 0], ["Rh", "2e", 0, 0.5, 0.5], ["Rh", "2h", 0.5, 0.5, 0.3328], ["Rh", "4i", 0, 0.5, 0.1652]]}}, "values": {"formation_energy_eV_per_atom": -0.659, "energy_above_hull_meV_per_atom": 2, "cohesive_energy_eV_per_atom": 6.46, "band_gap_eV": 0.0, "states_at_fermi_level_per_eV_per_atom": 0.52, "unenhanced_sommerfeld_coefficient_mJ_per_K2_per_mol_of_atoms": 1.22, "density_g_per_cm3": 12.96, "volume_Å3_per_atom": 14.27, "magnetic_order": "none", "formation_energy_with_spin_orbit_eV_per_atom": -0.658, "band_gap_with_spin_orbit_eV": 0.0, "states_at_fermi_level_with_spin_orbit_per_eV_per_atom": 0.52, "dimensions_of_bonding": 3, "is_polar": false, "nearest_neighbours_Å": {"Rh–Rh": 2.71, "Ta–Rh": 2.71, "Ti–Rh": 2.71}, "neighbours": {"Ti": "12 Rh (8 at 2.71 and 4 at 2.72 Å) [cuboctahedron]", "Ta": "12 Rh (4 at 2.71, 4 at 2.72 and 4 at 2.74 Å) [cuboctahedron]", "Rh1": "8 Rh at 2.71 Å and 4 Ti at 2.72 Å [cuboctahedron]", "Rh2": "8 Rh at 2.72 Å and 4 Ta at 2.74 Å [cuboctahedron]", "Rh3": "4 Ta at 2.72 Å and 8 Rh (4 at 2.72 and 4 at 2.73 Å) [cuboctahedron]", "Rh4": "2 Ta at 2.71 Å, 2 Ti at 2.71 Å and 8 Rh (2 at 2.71, 4 at 2.72 and 2 at 2.73 Å) [cuboctahedron]"}, "shortest_distances_of_other_pairs_Å": {"Ti–Ta": 3.82, "Ti–Ti": 3.85, "Ta–Ta": 3.85}, "lowest_mixture_of_other_formulas": [{"formula": "TiTaRh6", "space_group": "P4/mmm", "share_of_atoms": 0.667, "formation_energy_eV_per_atom": -0.666, "structure_is_from": "Alexandria"}, {"formula": "TaRh3", "space_group": "Pm-3m", "share_of_atoms": 0.333, "formation_energy_eV_per_atom": -0.649, "structure_is_from": "the Materials Project"}], "energy_above_that_mixture_meV_per_atom": 2}, "notes_on_the_results": {"notes": ["The relaxed crystal is itself among the listed phases, one from Alexandria.", "No lower state came from starting with parallel spins."]}, "run_times": {"relaxation_and_ground_state": ["The learned potential PET-MAD, first guess at the structure, which DFT may not use (12 atoms): 16 s on 4 vCPUs (AMD EPYC).", "r²SCAN single point, 5 runs (12 atoms): from 11 s (243 k-points, light settings) to 28 s (243 k-points, spin-polarised, light settings) on 4 vCPUs (Intel Xeon), summing to 1.7 min.", "r²SCAN relaxation, 2 runs (12 atoms): 9 s (486 k-points, 4 steps) and 13 s (256 k-points, 5 steps) on 16 vCPUs.", "r²SCAN single point with band energies (12 atoms, 256 k-points, bands at 126 k-points): 13 s on 16 vCPUs (Intel Xeon).", "r²SCAN single point with density of states (12 atoms, 128 k-points, 1,024-point k-mesh for the density of states): 36 s on 4 vCPUs (Intel Xeon).", "r²SCAN+SOC single point with density of states (12 atoms, 128 k-points, 1,024-point k-mesh for the density of states): 53 s on 16 vCPUs (Intel Xeon).", "Together these used 34 vCPU-minutes."]}}